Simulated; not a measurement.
{"formula": "SrGd2O4", "space_group": "Fd-3m", "property": "phonon spectrum", "method": {"name": "harmonic phonons by finite displacements in r²SCAN", "program": "The DFT code for the forces and phonopy 4.13 for the interpolation, with our own scripts for the force constants and sums", "known_error": "In our tests of r²SCAN on magnetic insulators, mostly with a U, the highest optical frequency at Γ, without any longitudinal shift, was typically 1% from the measured one and at worst 35% (17 crystals), and the entropy, which lacks the spins' part, up to 22% too low (4)."}, "notes": ["The force constants are from frozen waves at 4 distinct wavevectors, on a superlattice that is at least 14 Å across.", "Its magnetic state has less symmetry than its space group, as has any distortion that comes with it, which can split modes, and where it makes two kinds of one named point, the softer is listed.", "The LO–TO splitting is from Born charges and ε∞ found by perturbation theory with PBEsol, on the crystal as relaxed in PBEsol, so the longitudinal modes and the highest frequency are less sure than the rest.", "The sums over the modes are given whether or not the crystal survives to each temperature, and leave out anharmonicity, thermal expansion and the spins' part.", "An instability between the calculated wavevectors could be missed, as could a weak one to a uniform strain.", "The Debye temperature is that of a Debye spectrum with the same mean frequency, and can lie far from the usual one, which rests on the sound waves.", "The dispersion's lines are in the reciprocal axes of the conventional cell, and run from Γ up to the wave that doubles the primitive cell. A point with * is interpolated, which is least sure for the lowest branches, and can make a real mode imaginary. At ζ = 0 the longitudinal modes have their shift for that direction. The moments make some equivalent directions unlike. Each line is only one of those, and its indices don't say which.", "The remaining notes are on the crystal's structure and ground state.", "The gap in r²SCAN is typically 20 to 30% too narrow, by our tests.", "r²SCAN can choose the wrong magnetic order, or give one to a crystal that really has none."], "values": {"has_imaginary_modes": false, "highest_frequency_cm-1": 544, "optical_frequencies_at_gamma_cm-1": [73, 73, 73, 118, 119, 119, 135, 136, 140, 140, 140, 198, 198, 198, 243, 243, 243, 248, 263, 263, 263, 316, 316, 316, 335, 335, 359, 359, 382, 382, 382, 385, 385, 385, 473, 495, 495, 495, 544], "frequencies_at_zone_boundary_cm-1": {"L": [52, 52, 70, 83, 83, 108, 108, 111, 133, 133, 143, 147, 155, 155, 169, 186, 186, 225, 242, 242, 251, 293, 293, 310, 310, 324, 327, 327, 343, 343, 370, 394, 394, 395, 395, 403, 477, 486, 486, 496, 516, 538], "X": [61, 61, 80, 80, 113, 113, 120, 120, 122, 122, 147, 147, 149, 149, 179, 179, 201, 201, 239, 239, 300, 300, 305, 305, 312, 312, 324, 324, 335, 335, 389, 389, 392, 392, 404, 404, 483, 483, 489, 489, 518, 518]}, "dispersion_cm-1": {"(ζ, 0, 0)": {"ζ = 0": [0, 0, 0, 73, 73, 73, 118, 119, 119, 135, 136, 140, 140, 140, 198, 198, 207, 243, 243, 248, 263, 263, 263, 316, 316, 316, 335, 335, 339, 359, 359, 382, 382, 385, 385, 385, 473, 495, 495, 495, 517, 544], "ζ = 1/2*": [45, 45, 77, 77, 81, 89, 112, 128, 128, 129, 130, 130, 130, 161, 193, 193, 196, 231, 244, 244, 277, 278, 278, 314, 315, 315, 330, 331, 337, 354, 361, 385, 385, 389, 389, 405, 473, 490, 490, 504, 513, 535], "ζ = 1": [61, 61, 80, 80, 113, 113, 120, 120, 122, 122, 147, 147, 149, 149, 179, 179, 201, 201, 239, 239, 300, 300, 305, 305, 312, 312, 324, 324, 335, 335, 389, 389, 392, 392, 404, 404, 483, 483, 489, 489, 518, 518]}, "(ζ, ζ, 0)": {"ζ = 0": [0, 0, 0, 73, 73, 73, 118, 119, 119, 135, 136, 140, 140, 140, 198, 198, 207, 243, 243, 248, 263, 263, 263, 316, 316, 316, 335, 335, 339, 359, 359, 382, 382, 385, 385, 385, 473, 495, 495, 495, 517, 544], "ζ = 1/2*": [48, 67, 81, 83, 85, 106, 110, 113, 122, 126, 137, 138, 153, 167, 181, 182, 187, 223, 245, 265, 270, 273, 291, 297, 316, 324, 326, 330, 337, 343, 375, 386, 391, 392, 397, 404, 477, 486, 488, 504, 511, 532], "ζ = 1": [61, 61, 80, 80, 113, 113, 120, 120, 122, 122, 147, 147, 149, 149, 179, 179, 201, 201, 239, 239, 300, 300, 305, 305, 312, 312, 324, 324, 335, 335, 389, 389, 392, 392, 404, 404, 483, 483, 489, 489, 518, 518]}, "(ζ, ζ, ζ)": {"ζ = 0": [0, 0, 0, 73, 73, 73, 118, 119, 119, 135, 136, 140, 140, 140, 198, 198, 207, 243, 243, 248, 263, 263, 263, 316, 316, 316, 335, 335, 339, 359, 359, 382, 382, 385, 385, 385, 473, 495, 495, 495, 517, 544], "ζ = 1/4*": [33, 33, 71, 76, 82, 83, 116, 117, 124, 124, 130, 137, 151, 151, 194, 194, 196, 236, 244, 244, 257, 276, 276, 313, 313, 320, 331, 331, 349, 349, 354, 387, 387, 392, 392, 393, 473, 491, 491, 499, 517, 539], "ζ = 1/2": [52, 52, 70, 83, 83, 108, 108, 111, 133, 133, 143, 147, 155, 155, 169, 186, 186, 225, 242, 242, 251, 293, 293, 310, 310, 324, 327, 327, 343, 343, 370, 394, 394, 395, 395, 403, 477, 486, 486, 496, 516, 538]}}, "density_of_states": {"bin_width_cm-1": 40, "percent_of_modes": [1, 7, 11, 13, 9, 2, 8, 9, 12, 12, 2, 2, 10, 2]}, "mean_frequency_cm-1": 268, "mean_frequency_by_element_cm-1": {"Sr": 143, "Gd": 138, "O": 364}, "debye_temperature_of_the_mean_frequency_K": 515, "widest_gap_cm-1": 62, "branch_groups": [{"branches": 36, "range_cm-1": [0, 411], "kinetic_energy_percent": {"O": 51, "Gd": 33, "Sr": 17}}, {"branches": 6, "range_cm-1": [473, 544], "kinetic_energy_percent": {"O": 97}}], "zero_point_energy_meV_per_atom": 49.9, "vibrational_free_energy_meV_per_atom": {"50 K": 50, "100 K": 47, "200 K": 35, "298 K": 13, "600 K": -92, "1000 K": -289}, "vibrational_entropy_J_per_K_mol_atoms": {"50 K": 2.2, "100 K": 7.1, "200 K": 17.0, "298 K": 24.9, "600 K": 40.9, "1000 K": 53.3}, "isochoric_heat_capacity_J_per_K_mol_atoms": {"50 K": 4.4, "100 K": 10.4, "200 K": 18.0, "298 K": 21.2, "600 K": 23.9, "1000 K": 24.6}, "isochoric_specific_heat_at_298_K_J_per_g_K": 0.319, "mean_on_site_force_constant_N_per_m": {"Sr": 127, "Gd": 225, "O": 134}, "rms_displacement_along_one_axis_at_298_K_Å": {"Sr": 0.083, "Gd": 0.073, "O": 0.086}, "rms_displacement_along_one_axis_at_0_K_Å": {"Sr": 0.04, "Gd": 0.032, "O": 0.057}}, "structure": {"origin_choice": 2, "cell": {"a": 9.913}, "sites": [["Sr", "8a", 0.125, 0.125, 0.125], ["Gd", "16d", 0.5, 0.5, 0.5], ["O", "32e", 0.2661, 0.2661, 0.2661]], "relaxed_in": "r²SCAN", "starting_structure": "a guess, made by putting other elements into a known structure and scaling its cell"}, "ground_state": {"method": "r²SCAN", "program": "dft", "energy_above_hull_meV_per_atom": 26, "magnetic_order": "antiferromagnetic"}, "notes_on_the_results": {"notes": ["The optical frequencies at Γ are without the shift of the longitudinal modes, which takes none above the highest.", "The zone's boundary is listed only where a wave doubles the cell. The softest mode there has 78% of its kinetic energy on Gd and 12% on O, and moves the atoms mostly across the wavevector.", "The forces are those of its calculated antiferromagnetic order at 0 K.", "The remaining notes are on the crystal's structure and ground state.", "The crystal lies 26 meV per atom above another structure of this formula, a measured one (COD 1532402) in space group Pnma."]}, "run_times": {"this_property": ["r²SCAN single point (14 atoms, 4×4×4 k-mesh, spin-polarised): 25 s on 4 vCPUs (AMD EPYC).", "r²SCAN single point, 34 runs (spin-polarised): from 17 s (14 atoms, 4×4×4 k-mesh) to 57 s (28 atoms, 32 k-points) on 16 vCPUs (AMD EPYC), summing to 22 min.", "PBEsol single point, 2 runs (14 atoms, spin-polarised): 16 s (4×4×4 k-mesh) and 23 s (192 k-points) on 4 vCPUs (AMD EPYC).", "PBEsol relaxation (14 atoms, 4×4×4 k-mesh, spin-polarised, 6 steps): 12 s on 16 vCPUs (AMD EPYC).", "PBEsol single point with band energies (14 atoms, 192 k-points, bands at 51 k-points, spin-polarised): 16 s on 16 vCPUs (AMD EPYC).", "PBEsol single point with band energies (14 atoms, 192 k-points, bands at 8 k-points, spin-polarised): 27 s on 4 vCPUs (AMD EPYC).", "PBEsol DFPT permittivity and Born charges with their ground state (14 atoms, 75 k-points, spin-polarised): 2.2 min on 16 vCPUs (AMD EPYC).", "phonopy, phonon spectrum and thermal properties from given force constants (14 atoms): 4 s on 4 vCPUs (AMD EPYC).", "phonopy, phonon density of states from given force constants (14 atoms): 3 s on 4 vCPUs (AMD EPYC).", "phonopy, phonon dispersion from given force constants (14 atoms): 2 s on 4 vCPUs (AMD EPYC).", "Together these used 6.6 vCPU-hours."]}}